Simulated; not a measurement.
{"material": "amorphous Si₃₉Ge₂₅S₃₆", "family": "selector and phase-change alloys", "design": {"base": "Ge", "second": "Si", "second_percent": 39, "third": "S", "third_percent": 36, "fourth": null, "fourth_percent": 0}, "nominal_atomic_percent": {"Ge": 25.0, "S": 36.0, "Si": 39.0}, "method": "One cell of this glass, which learned potentials quenched from the melt and DFT then relaxed. One cell's values scatter about the glass's. The melts were cooled under a load, which was chosen to bring six trial glasses near their measured densities. So fast a quench leaves more disorder than a real glass has, and the composition may really crystallise or unmix. VASP then calculated the cells in r²SCAN+rVV10 at one k-point, without spin. A cell counts as relaxed if no force is over 0.15 eV/Å. A learned potential proposes how the ions follow a strain or a field, and directions in which it slides are pinned. That can leave one cell's modulus a fifth too high. The moduli are Voigt's averages, an upper bound. Neighbours are counted within 0.4 Å of the sum of their covalent radii but not across four-membered rings, and their means are over the atoms. The mean bond length averages each kind of bond's median. The formation energy is from the elements' crystals and molecules, whose runs had their own cutoff and k-meshes, with no correction. The electrons' responses are plain r²SCAN's. The spectrum is of independent electrons on a finer mesh, with the empty bands raised by HSE06's shift. Tauc's line is fitted where α is 100,000 to 400,000 per cm. The index is at 1550 nm, from that spectrum alone. The index leaves out the defects' absorption, below the Tauc gap or under 0.25 eV in r²SCAN. A nearly gapless cell's index can be a fifth from the others'.", "check_against_measurements": {"summary": "Against measurements on chalcogenide films and glasses, this method's mean error, and its root-mean-square error in a change, were: density 3% low and 4% (32 cases, and 1 with no value); Young's modulus 14% low and 20% (32 cases); index 7% high and 11% (18 cases); dielectric constant κ 4% high and 24% (8 cases, and 2 with no value); Tauc gap 22% low and 29% (27 cases). Over amorphous materials of all sorts, they were 1% high and 2% for 50 bond lengths, and 1% high and 13% for 53 coordination numbers. Between like materials the Tauc gap did no better than predicting no change. There were too few cases to judge dielectric constant κ. No formation energy or thermal conductivity was compared.", "properties": {"density": {"bar": "met", "least_change_taken_as_resolved": "10%"}, "Young's modulus": {"bar": "missed, with an error in a change of 20%, against a bar of 13% and 44% for predicting no change", "least_change_taken_as_resolved": "22%"}, "refractive index": {"bar": "missed, with an error in a change of 11%, against a bar of 3.5% and 22% for predicting no change", "least_change_taken_as_resolved": "13%"}, "mean bond length": {"bar": "missed, with an error in a change of 2.7% among films, against a bar of 2% and 22% for predicting no change", "least_change_taken_as_resolved": "4%"}, "mean coordination number": {"bar": "missed, with an error in a change of 13% (15% among films), against a bar of 10% and 69% for predicting no change", "least_change_taken_as_resolved": "17%"}}, "failed": {"Tauc gap, between like materials": "an error in a change of 29%, against a bar of 9% and 24% for predicting no change"}}, "atoms_in_the_cell": {"Ge": 25, "S": 36, "Si": 39}, "density_g_per_cm3": 2.924, "youngs_modulus_gpa": 53.366, "mean_coordination": 3.24, "mean_bond_length_angstrom": 2.312, "formation_energy_ev_per_atom": -0.183, "static_dielectric_constant": 12.089, "refractive_index": 3.074, "tauc_gap_ev": 1.194, "bulk_modulus_gpa": 33.823, "shear_modulus_gpa": 21.57, "electronic_dielectric_constant": 9.008, "hse06_gap_between_levels_at_gamma_ev": 0.76, "failures": [], "structure_from_the_learned_potential": {"cubic_cell_side_angstrom": 13.225, "positions_angstrom": {"Ge": [[11.462, 3.658, 8.208], [10.518, 5.686, 9.271], [7.976, 5.04, 3.745], [6.646, 5.493, 13.135], [4.183, 8.053, 11.43], [6.087, 2.829, 9.953], [6.101, 8.37, 3.83], [3.458, 6.013, 7.921], [9.844, 0.741, 6.385], [6.172, 4.58, 2.087], [5.397, 6.416, 9.438], [0.162, 4.002, 9.934], [3.886, 2.054, 9.131], [12.54, 7.905, 9.041], [7.337, 5.985, 7.733], [7.379, 1.321, 11.319], [6.639, 1.19, 3.365], [7.595, 9.945, 2.373], [8.585, 12.29, 5.039], [4.418, 7.82, 2.038], [6.429, 6.07, 5.371], [9.296, 7.638, 8.1], [3.844, 2.687, 6.72], [11.046, 4.373, 5.805], [5.769, 7.693, 0.041]], "S": [[8.961, 0.001, 1.014], [11.124, 10.706, 1.815], [9.075, 10.441, 6.224], [6.332, 10.824, 12.201], [3.61, 12.894, 11.804], [10.166, 7.312, 5.888], [2.33, 8.456, 5.428], [10.855, 1.273, 11.789], [0.304, 2.314, 3.377], [9.311, 8.75, 12.268], [4.368, 12.295, 2.317], [2.829, 9.73, 12.484], [12.228, 6.767, 12.708], [5.776, 12.099, 9.108], [12.728, 11.379, 11.251], [2.375, 6.619, 11.609], [0.159, 0.822, 9.472], [10.209, 7.189, 2.167], [12.491, 9.875, 4.975], [11.926, 11.185, 7.961], [6.164, 11.949, 5.606], [2.83, 4.312, 0.732], [11.828, 0.182, 5.317], [13.123, 6.512, 7.281], [8.949, 4.698, 10.644], [6.702, 2.248, 6.562], [0.81, 12.062, 2.674], [2.232, 9.358, 8.887], [9.369, 3.353, 0.74], [5.275, 9.107, 7.341], [9.056, 11.866, 10.011], [1.33, 3.267, 6.727], [0.924, 5.573, 4.11], [9.843, 2.38, 4.814], [0.681, 8.518, 2.069], [0.489, 0.953, 13.141]], "Si": [[7.869, 12.432, 2.675], [7.601, 3.474, 8.165], [1.256, 5.059, 8.094], [2.865, 4.662, 4.074], [7.093, 12.257, 10.805], [2.99, 10.453, 4.994], [2.633, 9.238, 1.305], [5.222, 9.97, 5.388], [10.274, 9.191, 5.021], [9.838, 9.228, 2.716], [4.006, 5.489, 2.27], [12.662, 0.287, 11.422], [1.964, 12.153, 6.248], [9.637, 2.146, 8.41], [12.838, 11.78, 6.138], [4.273, 5.0, 5.92], [3.471, 2.199, 1.197], [12.938, 10.261, 2.786], [3.875, 12.931, 9.657], [9.421, 0.763, 10.273], [3.282, 4.727, 11.776], [8.901, 5.088, 12.738], [7.701, 2.861, 4.715], [3.281, 8.288, 7.336], [2.454, 1.375, 12.401], [0.051, 3.805, 4.918], [2.327, 11.512, 8.519], [0.198, 11.909, 9.304], [5.864, 2.327, 1.484], [10.163, 7.008, 0.025], [7.453, 9.337, 0.035], [2.713, 11.027, 2.758], [2.244, 2.974, 10.67], [7.879, 1.799, 0.334], [5.515, 4.756, 11.197], [3.089, 0.872, 5.262], [4.921, 13.147, 4.238], [2.454, 2.334, 3.448], [12.486, 6.118, 10.664]]}}, "structure_relaxed_by_dft": {"cubic_cell_side_angstrom": 13.216, "positions_angstrom": {"Ge": [[11.45, 3.712, 8.196], [10.516, 5.746, 9.29], [8.007, 5.033, 3.678], [6.646, 5.52, 13.073], [4.129, 8.453, 11.247], [6.1, 2.777, 9.936], [6.085, 8.349, 3.836], [3.552, 5.947, 8.041], [9.825, 0.731, 6.353], [6.172, 4.588, 2.059], [5.601, 6.523, 9.427], [0.149, 4.027, 9.945], [3.89, 2.054, 9.092], [12.758, 8.03, 9.048], [7.33, 5.816, 7.745], [7.385, 1.255, 11.291], [6.589, 1.201, 3.338], [7.566, 9.893, 2.377], [8.555, 12.265, 5.02], [4.406, 7.822, 1.991], [6.457, 5.917, 5.371], [9.146, 7.56, 8.141], [3.737, 2.707, 6.697], [10.992, 4.326, 5.762], [5.671, 7.719, 13.121]], "S": [[8.928, 0.017, 1.056], [11.102, 10.695, 1.895], [8.974, 10.392, 6.2], [6.324, 10.758, 12.173], [3.696, 12.942, 11.79], [10.084, 7.265, 5.898], [2.452, 8.367, 5.428], [10.842, 1.206, 11.831], [0.264, 2.325, 3.363], [9.314, 8.745, 12.257], [4.351, 12.241, 2.353], [2.573, 9.86, 12.646], [12.263, 6.886, 12.678], [5.777, 12.066, 9.102], [12.705, 11.361, 11.246], [2.458, 6.728, 11.521], [0.151, 0.839, 9.488], [10.221, 7.16, 2.154], [12.455, 9.798, 5.046], [11.846, 11.265, 7.951], [6.155, 11.974, 5.629], [2.854, 4.396, 0.644], [11.749, 0.11, 5.204], [13.212, 6.621, 7.267], [9.063, 4.538, 10.657], [6.732, 2.152, 6.528], [0.808, 12.025, 2.818], [2.201, 9.366, 8.807], [9.339, 3.349, 0.751], [5.36, 9.049, 7.37], [9.069, 11.794, 10.009], [1.309, 3.269, 6.732], [0.879, 5.574, 4.127], [9.804, 2.333, 4.711], [0.65, 8.466, 2.221], [0.544, 0.898, 13.148]], "Si": [[7.801, 12.409, 2.678], [7.635, 3.356, 8.142], [1.268, 5.116, 8.112], [2.831, 4.687, 4.038], [7.107, 12.182, 10.802], [3.018, 10.399, 5.062], [2.548, 9.215, 1.381], [5.252, 9.961, 5.434], [10.218, 9.132, 5.045], [9.817, 9.187, 2.739], [4.004, 5.492, 2.235], [12.67, 0.274, 11.433], [1.938, 12.133, 6.246], [9.703, 2.091, 8.416], [12.791, 11.756, 6.115], [4.23, 5.005, 5.895], [3.461, 2.283, 1.149], [12.909, 10.226, 2.882], [3.878, 12.916, 9.644], [9.456, 0.701, 10.272], [3.373, 4.852, 11.666], [8.925, 5.084, 12.705], [7.677, 2.855, 4.689], [3.362, 8.228, 7.37], [2.466, 1.405, 12.36], [0.03, 3.797, 4.924], [2.279, 11.525, 8.522], [0.146, 11.922, 9.306], [5.826, 2.336, 1.444], [10.199, 7.008, 13.215], [7.443, 9.26, 0.035], [2.705, 10.967, 2.85], [2.291, 3.036, 10.644], [7.843, 1.811, 0.318], [5.597, 4.775, 11.086], [3.045, 0.877, 5.236], [4.89, 13.144, 4.247], [2.413, 2.357, 3.407], [12.494, 6.192, 10.635]]}}, "run_times": ["melt and quench on a learned NEP in LAMMPS, and an anneal on PET-MAD-S 1.6, 6 runs (100 atoms): 1,115 to 1,216 s each on 4 vCPUs (AMD EPYC).", "r²SCAN+rVV10 relaxation in VASP, 6 runs (100 atoms): 193 to 532 s each on 16 vCPUs (AMD EPYC, Intel Xeon).", "r²SCAN response to a field in VASP, 4 runs (100 atoms): 856 to 1,923 s each on 16 vCPUs (AMD EPYC, Intel Xeon).", "r²SCAN+rVV10 force constants in VASP, 4 runs (100 atoms): 270 to 729 s each on 16 vCPUs (AMD EPYC, Intel Xeon).", "r²SCAN+rVV10 elastic constants in VASP, 6 runs (100 atoms): 601 to 1,059 s each on 16 vCPUs (AMD EPYC, Intel Xeon).", "HSE06 levels in VASP, 4 runs (100 atoms): 80 to 102 s each on 16 vCPUs (AMD EPYC, Intel Xeon).", "r²SCAN optical spectrum in VASP, 4 runs (100 atoms): 303 to 732 s each on 16 vCPUs (AMD EPYC)."]}